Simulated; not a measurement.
{"formula": "CsCdBr3", "space_group": "P6_3/mmc", "property": "spin–orbit splittings at the band edges", "method": {"name": "r²SCAN with spin–orbit coupling", "program": "dft", "known_error": "In our tests on 11 semiconductors with no atom heavier than tellurium, r²SCAN's split-off energies were typically 5% under the measured ones (in Carrier and Wei, arXiv:cond-mat/0403409), while its gaps are usually too narrow, and its spin splittings have had only one test against measurement (Sakano et al., arXiv:1205.3005)."}, "notes": ["The bands, and so the gap, were made self-consistent with spin–orbit coupling, with no atom moved.", "The crystal has an inversion, which with time reversal keeps every level twofold, so no band's spins are split.", "The remaining notes are on the crystal's structure and ground state.", "The gap of a halide in r²SCAN+rVV10 is typically 25 to 35% too narrow, by our tests."], "values": {"r²SCAN_gap_without_the_coupling_eV": 3.58, "r²SCAN_gap_with_the_coupling_eV": 3.46, "valence_top_at": "Γ", "conduction_bottom_at": "Γ", "valence_spin_splitting_meV": 0, "valence_spin_splitting_coefficient_α_eV_Å": 0, "conduction_spin_splitting_meV": 0, "conduction_spin_splitting_coefficient_α_eV_Å": 0}, "measured": ["Measured: optical gap 4.1 eV (experimental value quoted from earlier work)."], "structure": {"cell": {"a": 7.637, "c": 6.656}, "sites": [["Cs", "2c", "1/3", "2/3", 0.25], ["Cd", "2a", 0, 0, 0], ["Br", "6h", 0.8321, 0.6642, 0.25]], "relaxed_in": "r²SCAN+rVV10", "starting_structure": "a measured one from the Crystallography Open Database"}, "ground_state": {"method": "r²SCAN+rVV10", "program": "dft", "energy_above_hull_meV_per_atom": 0, "magnetic_order": "none"}, "notes_on_the_results": {"notes": ["Without the coupling, neither edge is a threefold level that lies clear of the other bands, so no split-off energy is given.", "The remaining notes are on the crystal's structure and ground state.", "The crystal's relaxation began in space group P6_3mc with 10 atoms in the primitive cell, and ended within 0.03 Å of the higher symmetry of space group P6_3/mmc."]}, "run_times": {"this_property": ["r²SCAN single point, 2 runs (10 atoms): 8 s (36 k-points) and 14 s (150 k-points) on 4 vCPUs (AMD EPYC).", "r²SCAN single point with band energies, 2 runs (10 atoms, 36 k-points): 10 s (bands at 8 k-points) and 17 s (bands at 40 k-points) on 4 vCPUs (AMD EPYC).", "r²SCAN+SOC single point with band energies (10 atoms, 36 k-points, with a search for the band edges over many further k-points): 12 s on 16 vCPUs (AMD EPYC).", "Together these used 6.5 vCPU-minutes."]}}